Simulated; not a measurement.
{"formula": "Tl2YAcS4", "space_group": "P2/m", "property": "effective masses", "method": {"name": "r²SCAN+rVV10 without spin–orbit coupling or phonons, as the bare bands' conductivity masses, averaged over each edge's carriers at 300 K", "program": "The DFT code and BoltzTraP2 26.3.1", "known_error": "Without spin–orbit coupling, masses in compounds of Tl, Pb, Bi, Po or At can be far off, and in our tests on two lead chalcogenides were about four times the measured ones or more."}, "notes": ["A carrier's mass is the harmonic mean over directions.", "The distance to the next band is the least at one k-point, among the states within 0.1 eV of the edge.", "Spin–orbit coupling on its heavy atoms can change the masses markedly.", "Coordinates of k are in the reciprocal axes of the conventional cell.", "The remaining notes are on the crystal's structure and ground state.", "The gap in r²SCAN+rVV10 is typically 20 to 30% too narrow, by our tests.", "With spin–orbit coupling a gap in r²SCAN+rVV10 is usually too narrow, so it needn't be nearer the real one than the gap without."], "structure": {"cell": {"a": 7.297, "b": 4.196, "c": 7.784, "beta": 108.04}, "sites": [["Tl", "1a", 0, 0, 0], ["Tl", "1e", 0.5, 0.5, 0], ["Y", "1f", 0, 0.5, 0.5], ["Ac", "1g", 0.5, 0, 0.5], ["S", "2m", 0.2174, 0, 0.7031], ["S", "2n", 0.2432, 0.5, 0.2896]], "relaxed_in": "r²SCAN+rVV10", "starting_structure": "a calculated one from the Alexandria database"}, "values": {"electron_mass_mₑ": 1.2, "electron_masses_by_direction_mₑ": {"at 2° from [101]": 0.73, "along b": 1.6, "at 2° from [10−1]": 1.8}, "electron_density_of_states_mass_mₑ": 1.9, "effective_density_of_conduction_states_at_300_K_per_cm3": 6.7e+19, "conduction_bottom_at": "zone-boundary point k = (0.5, 0.5, −0.5)", "distance_to_the_next_conduction_band_eV": 0.03, "hole_mass_mₑ": 0.4, "hole_masses_by_direction_mₑ": {"at 3° from the normal to the ab plane": 0.25, "along b": 0.58, "at 3° from a": 0.6}, "hole_density_of_states_mass_mₑ": 0.42, "effective_density_of_valence_states_at_300_K_per_cm3": 6.9e+18, "valence_top_at": "zone-boundary point k = (0, 0, 0.5)", "distance_to_the_next_valence_band_eV": 0.61}, "ground_state": {"method": "r²SCAN+rVV10", "program": "dft", "energy_above_hull_meV_per_atom": 50, "magnetic_order": "none"}, "run_times": {"this_property": ["r²SCAN+rVV10 single point with band energies, 5 runs (8 atoms, 48 k-points): from 11 s (bands at 72 k-points) to 38 s (bands at 277 k-points) on 16 vCPUs (Intel Xeon), summing to 1.9 min.", "r²SCAN+rVV10 single point with band energies (8 atoms, 48 k-points, bands at 1 k-point): 16 s on 4 vCPUs (Intel Xeon).", "BoltzTraP2, band interpolation and Boltzmann transport (8 atoms, 4 bands, 567 irreducible k-points): 8 s on 4 vCPUs (AMD EPYC).", "Together these used 31 vCPU-minutes."]}}